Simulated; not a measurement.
{"formula": "La4Ti3O12", "space_group": "R-3", "property": "quasiparticle band gap", "method": {"name": "G₀W₀ from r²SCAN with the DFT code's correction for the incomplete basis and the self-energy's off-diagonal terms, without phonons or spin–orbit coupling, but for the values that name the coupling", "program": "The DFT code, with the basis correction and the off-diagonal terms from", "known_error": "In our tests on 28 compounds of Ti, V or Cr, G₀W₀ from r²SCAN with the basis correction and the self-energy's diagonal alone missed 9 measured band gaps by 0.3 eV on average (by 6% in the median) and by 0.9 at worst, and was too wide in 7 and too narrow in 2. It lay from 0.27 eV below to 2.61 eV above the 19 measured optical gaps, which excitons can lower, and differed from them by 32% in the median. Spin–orbit coupling was included in 24 of those tests."}, "notes": ["For the gap with spin–orbit coupling, each band edge is moved as the coupling moves it in r²SCAN.", "Excitons absorb light below this gap: by some tens of meV in a covalent semiconductor, by up to several tenths of an eV in an oxide, and by 1 to 4 eV where molecular ions or separate groups, such as NO₂⁻ or VO₄³⁻, hold them.", "Coordinates of k are in the reciprocal axes of the conventional cell."], "values": {"band_gap_eV": 4.68, "gap_type": "direct, or nearly so", "valence_top_at": "Γ", "conduction_bottom_at": "Γ", "least_direct_gap_eV": 4.68, "numerical_error_eV": 0.26, "quasiparticle_weight_at_valence_top": 0.75, "quasiparticle_weight_at_conduction_bottom": 0.76, "gap_between_the_same_states_in_r²SCAN_eV": 3.44, "gap_between_the_same_states_with_bare_exchange_eV": 15.2, "band_gap_with_spin_orbit_eV": 4.66, "least_direct_gap_with_spin_orbit_eV": 4.66}, "measured": ["Measured: band gap 3.9 eV (powder, diffuse reflectance).", "Measured: band gap 3.95 eV (powder, diffuse reflectance onset).", "Measured: optical gap 3.9 eV (at an unstated temperature, from a diffuse-reflectance Tauc plot, on a powder)."], "structure": {"cell": {"a": 5.562, "c": 26.213}, "sites": [["La", "6c", 0, 0, 0.134], ["La", "6c", 0, 0, 0.2877], ["Ti", "3a", 0, 0, 0], ["Ti", "6c", 0, 0, 0.4245], ["O", "18f", -0.001, 0.4408, 0.2921], ["O", "18f", 0.0057, 0.5698, 0.8778]], "relaxed_in": "r²SCAN", "starting_structure": "a measured one from the Crystallography Open Database"}, "ground_state": {"method": "r²SCAN", "program": "dft", "energy_above_hull_meV_per_atom": 9, "band_gap_eV": 3.44, "magnetic_order": "none"}, "notes_on_the_results": {"notes": ["Other k-points, in another valley or along a flat band, lie so near an edge in energy that whether the gap is direct is too close to tell. Taken at face value, the valence band is 0.03 eV lower at the zone-boundary point k = (0.5, 0, 0.5) than at Γ, and the conduction band is 0.03 eV higher at the zone-boundary point k = (0, 0, 1.5) than at Γ.", "On 32 k-points, with the screening and the empty bands cut off at 100 eV, G₀W₀'s gap is an unconverged 4.75 eV between the two states that form the edges with the basis correction, but before the bands mix. Extrapolating the mesh, from 16 and 32 points, changes that by 0.00 eV. The DFT code's own correction for the incomplete basis, taken from two further runs on that finer mesh, one without it and one with it and with the program's own choice of bands and screening cutoff, changes it by −0.04 eV. The self-energy's off-diagonal terms, which let the bands mix, are from one more run on that mesh, with more bands, and change the gap by −0.03 eV. The numerical error is about ±0.26 eV, mostly from the basis. The basis's share of that error isn't measured for this crystal, but is taken as 40% of the correction, and at least 0.25 eV. That of the mixing is taken as 1% of the gap.", "r²SCAN can mix the empty f levels of La with the d levels, which the off-diagonal terms can undo.", "The weights Z, the gaps between the same states and any remark on the bands' order are for the states before they mix.", "The compact d and f levels of La and Ti converge very slowly with the basis in GW, so where they form a band edge, the gap rests on the DFT code's correction for that basis, and may be off by a few tenths of an eV. Its accuracy isn't established for Ti, where the error may be larger.", "The quasiparticle equation is linearised, but for the off-diagonal terms' effect, which is the difference between its roots with and without them. The weights Z are from the runs without the basis correction.", "The DFT code gives the quasiparticle levels and their correction for the basis, and our own scripts extrapolate them in k-points and interpolate them onto a denser mesh of k-points."]}, "run_times": {"this_property": ["G₀W₀@r²SCAN quasiparticle energies with their ground state (19 atoms, 16 k-points, 608 bands, 100 eV screening cutoff): 33 s on 4 vCPUs (AMD EPYC).", "G₀W₀@r²SCAN quasiparticle energies with their ground state (19 atoms, 32 k-points, 608 bands, 100 eV screening cutoff): 33 s on 16 vCPUs (AMD EPYC).", "G₀W₀@r²SCAN quasiparticle energies without the basis correction, with their ground state (19 atoms, 32 k-points, 608 bands, 100 eV screening cutoff): 4.8 min on 4 vCPUs (Intel Xeon).", "G₀W₀@r²SCAN quasiparticle energies with the basis correction, with their ground state (19 atoms, 32 k-points, 462 bands, 100 eV screening cutoff): 5.4 min on 4 vCPUs (Intel Xeon).", "G₀W₀@r²SCAN quasiparticle energies with the basis correction and off-diagonal terms, with their ground state (19 atoms, 32 k-points, 574 bands, 100 eV screening cutoff): 10 min on 4 vCPUs (Intel Xeon).", "r²SCAN+SOC single point with band energies (19 atoms, 49 k-points, with a search for the band edges over many further k-points): 23 s on 16 vCPUs (AMD EPYC).", "Together these used 1.7 vCPU-hours."]}}